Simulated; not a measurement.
{"title": "A matched pair for the selective deposition of Mo: Mo(C₆H₆)₂, with no inhibitor, on Mo(110) and on Ta₂O₅", "precursor": "Mo(C₆H₆)₂ [bis(benzene)molybdenum]", "co-reactant": "H₂ [hydrogen]", "series": ["Selective deposition: each precursor, with no inhibitor, on two surfaces. The first is bare Mo(110), and the second is amorphous Ta₂O₅ with 4.7 OH per nm²", "Selective deposition: Mo(C₆H₆)₂ [bis(benzene)molybdenum], with no inhibitor, on two surfaces. The first is bare Mo(110), and the second is each member in turn"], "method": "Plane-wave PAW DFT, on periodic slabs. Learned potentials quenched any glass and proposed the poses and paths, and r²SCAN+rVV10 refined the lowest, so it gives the structures, bond lengths and charges. The other functionals' energies are single points on those structures, with hybrids only where the slab has a gap. A lower pose or path may exist, and only a few sorts of first reaction were searched.", "known_errors": "Such calculations failed our test of whether they predict a measured selectivity. A kinetic rule, which we fixed beforehand, turned their energies into a call of growth on one surface, on the other, or with no selectivity. It was right for 22 of 50 published cases (44%), where always saying “no selectivity” is right for 25. Of the 25 selective cases it got 6 and had 3 backwards, and it called 9 of the other 25 selective. Where all the functionals agreed it was right for 19 of 38. On 24 further cases it got 11, as does that same guess. This tests the slabs, the energies and that rule together, and says nothing of any one energy's accuracy. The simpler comparisons of rates that are given here weren't tested themselves, and neither they nor the methods' agreement should be read as a forecast of whether or where a film grows. Each surface is one small, ideal patch, which is taken to stay as it is. A rate is that of the most reactive site that was found, however scarce, so a face with few such sites can seem as reactive as one with many. Steps, grain boundaries, dirt, later reactions, the precursor's decomposition in the gas and the growth of nuclei are left out, so a ratio of first steps' rates isn't a film's selectivity. This method's transition states missed our check against measurements: r²SCAN+rVV10 put 18 of 19, mostly of small molecules on silicon and metals, lower against the gas than experiments do, and was off by 0.38 eV on average (76% of their mean size, or 3.7 decades in a rate at 250 °C), and rev-vdW-DF2 by 0.30 eV (59%). A second check judged r²SCAN+rVV10's mean errors by pass marks that we fixed beforehand. Its measurements are mostly of small molecules, and its desorptions mostly of weakly bound ones, near 200 K. The 55 free-energy barriers to desorption from metals were 22% off, mostly too high, which passes, but is no better than guessing one value for all (rev-vdW-DF2 was 30% off, mostly too low, and misses). Without Au and Ag r²SCAN+rVV10's error is 32%, which would miss. The 31 on bare oxides and graphite were 18% off, which passes (rev-vdW-DF2 was 29% off, and misses). The 20 prefactors of desorption were 1.5 decades off, mostly too high, which only just passes, but is no better than guessing one value for all. The 16 free-energy barriers to a first reaction on metals were 26% off, mostly too low, which misses (rev-vdW-DF2 was 26% off, mostly too low, and misses). The 14 free-energy barriers to a layer's decomposition on metals were 51% off, mostly too high, which misses, and is no better than guessing one value for all (rev-vdW-DF2 was 50% off, and misses). The worst was four times too high, in a perfect layer that left its fragments no free site, and 3 more layers gave no value. The 10 chances that a precursor reacts at a collision were 4.2 decades off, too high in 8, which misses, and is no better than guessing one value for all (rev-vdW-DF2 was 4.0 decades off, too high in 8, and misses). About half of those references are our estimates from the dose that saturates a face, whereas the calculation is for its best site. The 12 chances that H₂ or CH₄ reacts at a collision with a metal were 1.6 decades off, too high in 12, which passes (rev-vdW-DF2 was 1.0 decades off, too high in 10, and passes). The 43 full layers' densities were 27% off, which misses. On metals the outcome was right for 42 of 43 molecules that react on heating, and 18 of 27 that leave whole, which misses. Another 5 of its slowest cases hadn't ended. No rate was checked for a precursor of Mo, Ru or Hf, on a native oxide, or for any precursor on a layer. The Ta₂O₅ slab isn't in its lowest form. The values here count from the slab as it was prepared, unless they say otherwise.", "definitions": "Energies are electronic ones, in eV, with no zero-point term. A binding energy, a top and a reaction energy count from the surface and the molecule apart, and are negative where they lie lower. A reaction's top is its highest saddle, or what stands in for one, and its products may lie higher still. Its barrier is that top above the whole molecule's bound state, as it's given. No barrier was searched between that state and the gas or a path's start, so the desorption barrier is taken as the binding's size. A reaction's values are those of the site where its path was followed, and its product may lie lower at another. A table of the fastest reaction's rates takes each method's own fastest at each temperature. A star marks what is bound to the surface, and ·H a molecule or ligand that has taken up a hydrogen.", "rates": {"about": "Rates are by transition-state theory, from each named method's energies on r²SCAN+rVV10's structures, with a value for each temperature. The spread is the range of the methods' logarithms. rev-vdW-DF2 and optB88-vdW are close kin, so their agreement shows little. Gases are ideal, with their translation, rigid rotation, symmetry number and spin. Calculated vibrations are r²SCAN+rVV10's harmonic ones, of the whole molecule and of the surface's light atoms that it engages. A small imaginary one counts as real, and any under 50 cm⁻¹ is raised to that. Estimated vibrations come from a rule of ours, which turns a gas's rigid motions into soft vibrations and is fitted to calculated ones, so their prefactors are only typical ones. On 919 calculated states, most of them outside that fit, it misses the free energy's thermal part by 12% on average (about 13-fold in a rate at 280 °C), and by far more with bulky ligands, so it's shifted to match a like calculated state where there is one. Where H₂ meets a precursor's fragment, the estimate for a top or an added product is instead the median of the like calculated ones, which misses those by 7% on average. Every site is taken to cover 0.2 nm², to match the calculated one, to ignore its neighbours and to trap each molecule that strikes it while it's empty. Desorption follows from that by detailed balance. “At once” marks a constant over kT/h, about 10¹³ s⁻¹, where this theory fails and no spread is given. A reaction's rate is how fast an unreacted site is converted for good, if that were its only reaction. A product can fall back until its by-product leaves, or until a further step uses it up, which is assumed to take a second. Only the time that a site spends unreacted is counted, so a rate can exceed that step's. An H atom that splits off an arriving molecule on a metal is assumed not to return. The rate includes the wait for a molecule, so it can't exceed the collisions, and methods that all reach that limit may still differ on the barrier. Tunnelling, other conformers and a weakly bound molecule's free gliding are left out, so the spread isn't the whole error. These are single steps on an ideal face, and not rates of growth.", "celsius": [150, 250, 350], "pressures_Pa": {"precursor": 10, "co-reactant": 100}}, "surfaces": {"Mo(110)": {"is": "bare Mo(110)", "work_function_eV": {"r²SCAN+rVV10": 4.74}}, "Ta₂O₅": {"is": "amorphous Ta₂O₅ with 4.7 OH per nm²", "note": "This is one patch of 1.3 nm² of one glass, whose sites differ from each other and from other patches'.", "slab's_band_edges_from_the_vacuum_eV": {"r²SCAN+rVV10": {"highest_filled": -6.63, "lowest_empty": -2.87}, "HSE06-D3(BJ)": {"highest_filled": -7.41, "lowest_empty": -2.54}}}}, "precursor_on_the_clean_surfaces": {"Mo(110)": {"cell": "1.12 nm², 64 atoms before the gas, 3×3 k-points and 510 eV", "doubts": ["Some of these results are doubtful; see the notes after them."], "whole_molecule": {"held_by": "3 bonds between its Mo and the face's Mo and 15 bonds between its C and the face's Mo", "shortest_distances_Å": {"its Mo to the face's Mo": 2.44, "its C to the face's Mo": 2.16}, "its_most_stretched_bond": "Mo–C, by 128%", "bader_charge_of_the_bound_molecule_e": -2.13, "binding_energy_eV": {"r²SCAN+rVV10": -4.48, "rev-vdW-DF2": -4.0, "optB88-vdW": -3.71, "spread": "0.77 eV (17%)"}, "vibrations": "calculated"}, "fastest_reaction_by_r²SCAN+rVV10_at_250_C": {"equation": "Mo(C₆H₆)₂ → C₁₂H₁₁Mo* + H*, by C–H scission", "doubts": ["Its top is the highest structure on the lowest way through all that DFT's search calculated, and may be no true saddle.", "Some of these results are doubtful; see the notes after them."], "sort": "scission of one of its C–H bonds", "lengths_at_its_top_Å": {"C–H, parting": 1.58}, "bader_charge_of_the_gas's_atoms_at_its_end_e": -2.71, "reaction_energy_eV": {"r²SCAN+rVV10": -4.9, "rev-vdW-DF2": -4.37, "optB88-vdW": -4.07, "spread": "0.83 eV (17%)"}, "vibrations": "calculated", "log10_prefactor_per_second_at_250_C": 13.2, "notes_on_the_results": {"doubts": ["An approximate top stands in for its transition state, so its rate is rough.", "On its path the molecule comes near its periodic image, so the values include that contact."]}}, "log10_rate_of_the_fastest_reaction_per_site_per_second": {"r²SCAN+rVV10": [4.2, 4.2, 4.1], "rev-vdW-DF2": [4.2, 4.2, 4.1], "optB88-vdW": [4.2, 4.2, 4.1], "spread": [0.0, 0.0, 0.0]}, "notes_on_the_results": {"doubts": ["The bound molecule comes within 2.0 Å of its periodic image, so its energy includes that contact.", "The bound molecule has a bond far longer than in the gas (Mo–C, by 128%), so it's only loosely called whole. Its binding, and the barriers that count from it, are those of a molecule that has already opened or partly come apart."]}}, "Ta₂O₅": {"cell": "1.27 nm², 102 atoms before the gas, 1×1 k-points and 540 eV", "whole_molecule": {"held_by": "no bond or hydrogen bond, going by distances", "shortest_distances_Å": {"its Mo to the face's H": 2.99}, "bader_charge_of_the_bound_molecule_e": 0.11, "binding_energy_eV": {"r²SCAN+rVV10": -1.2, "rev-vdW-DF2": -0.99, "optB88-vdW": -1.3, "HSE06-D3(BJ)": -1.37, "spread": "0.38 eV (32%)"}, "vibrations": "calculated", "desorption": {"log10_prefactor_per_second_at_250_C": 16.9, "log10_rate_constant_per_second": {"r²SCAN+rVV10": [4.2, 6.6, 8.2], "rev-vdW-DF2": [6.7, 8.7, 10.0], "optB88-vdW": [3.0, 5.7, 7.4], "HSE06-D3(BJ)": [2.1, 4.9, 6.8], "spread": [4.6, 3.8, 3.2]}}}, "fastest_reaction_by_r²SCAN+rVV10_at_250_C": {"equation": "O–H* + Mo(C₆H₆)₂ → O–Mo(C₆H₆)(C₆H₆·H)*", "doubts": ["Some of these results are doubtful; see the notes after them."], "sort": "addition of the face's O–H to its C₆H₆ ligand and its Mo", "lengths_at_its_top_Å": {"O–H, parting": 2.23, "H–C, forming": 1.12, "Mo–O, forming": 3.21}, "bader_charge_of_the_gas's_atoms_at_its_end_e": 0.8, "reaction_energy_eV": {"r²SCAN+rVV10": -1.23, "rev-vdW-DF2": -1.03, "optB88-vdW": -1.36, "HSE06-D3(BJ)": -1.22, "spread": "0.33 eV (27%)"}, "vibrations": "calculated", "log10_prefactor_per_second_at_250_C": 11.9, "notes_on_the_results": {"doubts": ["By r²SCAN+rVV10 at 250 °C its product mostly falls back, so its rate rests on the assumed further step, and would be higher if that is quicker."]}}, "log10_rate_of_the_fastest_reaction_per_site_per_second": {"r²SCAN+rVV10": [-1.9, -3.4, -5.1], "rev-vdW-DF2": [-5.4, -6.8], "optB88-vdW": [-1.1, -2.2, -4.1], "HSE06-D3(BJ)": [-3.4, -3.6, -5.2]}, "other_reactions": [{"equation": "Mo(C₆H₆)₂ → Mo(C₆H₆)* + C₆H₆", "doubts": ["Some of these results are doubtful; see the notes after them."], "r²SCAN+rVV10": {"reaction_energy_with_the_by_product_in_the_gas_eV": 1.71, "the_same_with_the_product_settled_to_a_lower_form_which_the_rates_do_not_use_eV": 0.4}, "notes_on_the_results": {"doubts": ["Its rate has the by-product leave before the product takes its settled form. If the two go together, the reaction may last more readily than its rate says, by up to 5.1 decades in r²SCAN+rVV10 at 250 °C."]}}]}}, "co_reactant_on_the_clean_surface": {"Mo(110)": {"cell": "1.12 nm², 64 atoms before the gas, 3×3 k-points and 510 eV", "whole_molecule": {"held_by": "2 bonds between its H and the face's Mo", "shortest_distances_Å": {"its H to the face's Mo": 1.88}, "its_most_stretched_bond": "H–H, by 17%", "bader_charge_of_the_bound_molecule_e": -0.17, "binding_energy_eV": {"r²SCAN+rVV10": -0.5, "rev-vdW-DF2": -0.4, "optB88-vdW": -0.35, "spread": "0.15 eV (30%)"}, "vibrations": "calculated", "desorption": {"log10_prefactor_per_second_at_250_C": 14.5, "log10_rate_constant_per_second": {"r²SCAN+rVV10": [9.2, 10.2, 10.9], "rev-vdW-DF2": [10.3, 11.1, 11.7], "optB88-vdW": [10.9, 11.6, 12.1], "spread": [1.7, 1.4, 1.2]}}}, "fastest_reaction_by_r²SCAN+rVV10_at_250_C": {"equation": "H₂ → H* + H*", "sort": "scission of its H–H bond", "barrier_eV": {"r²SCAN+rVV10": 0.05, "rev-vdW-DF2": 0.07, "optB88-vdW": 0.08, "spread": "0.03 eV"}, "top_eV": {"r²SCAN+rVV10": -0.45, "rev-vdW-DF2": -0.34, "optB88-vdW": -0.27, "spread": "0.18 eV (40%)"}, "reaction_energy_eV": {"r²SCAN+rVV10": -1.62, "rev-vdW-DF2": -1.41, "optB88-vdW": -1.33, "spread": "0.29 eV (18%)"}, "vibrations": "calculated"}, "log10_rate_of_the_fastest_reaction_per_site_per_second": {"r²SCAN+rVV10": [6.3, 6.2, 6.2], "rev-vdW-DF2": [6.3, 6.2, 6.1], "optB88-vdW": [6.2, 6.2, 6.1], "spread": [0.1, 0.0, 0.1]}}}, "co_reactant_on_what_the_precursor_leaves_at_250_C": {"Ta₂O₅": {"the_fragment": "It's the product of O–H* + Mo(C₆H₆)₂ → O–Mo(C₆H₆)(C₆H₆·H)*. The fragment is taken as given. By r²SCAN+rVV10 at 250 °C and 10 Pa it forms at 10^-1.4 s⁻¹ for each site, and falls back at 10^2.0 s⁻¹. ·H₂ marks a ligand that has taken up two hydrogens. An atom that is called the face's may be the fragment's.", "cell": "1.27 nm², 127 atoms before the gas, 1×1 k-points and 540 eV", "whole_molecule": {"held_by": "no bond or hydrogen bond, going by distances", "shortest_distances_Å": {"its H to the face's O": 2.61}, "bader_charge_of_the_bound_molecule_e": 0.0, "binding_energy_eV": {"r²SCAN+rVV10": -0.07, "rev-vdW-DF2": -0.07, "optB88-vdW": -0.1, "HSE06-D3(BJ)": -0.1, "ωB97M-V": -0.09, "spread": "0.03 eV"}, "vibrations": "calculated", "desorption": {"log10_prefactor_per_second_at_250_C": 12.5, "log10_rate_constant_per_second": {"r²SCAN+rVV10": [12.7, 12.7, 12.7], "rev-vdW-DF2": [12.7, 12.7, 12.7], "optB88-vdW": [12.4, 12.5, 12.5], "HSE06-D3(BJ)": [12.5, 12.5, 12.5], "ωB97M-V": [12.5, 12.5, 12.5], "spread": [0.3, 0.2, 0.2]}}}, "fastest_reaction_by_r²SCAN+rVV10_at_250_C": {"equation": "Mo(C₆H₆)(C₆H₆·H)* + H₂ → Mo(C₆H₆·H)(H₂)* + C₆H₆, with the co-reactant's H–H bond parted", "doubts": ["Some of these results are doubtful; see the notes after them."], "sort": "displacement of the fragment's C₆H₆", "lengths_at_its_top_Å": {"Mo–C, parting": 3.41, "Mo–H, forming": 1.8}, "barrier_eV": {"rev-vdW-DF2": 1.11, "optB88-vdW": 1.01, "HSE06-D3(BJ)": 0.95, "ωB97M-V": 1.05}, "top_eV": {"rev-vdW-DF2": 1.04, "optB88-vdW": 0.91, "HSE06-D3(BJ)": 0.85, "ωB97M-V": 0.95}, "reaction_energy_with_the_by_product_in_the_gas_eV": {"r²SCAN+rVV10": 1.09, "rev-vdW-DF2": 1.09, "optB88-vdW": 1.15, "HSE06-D3(BJ)": 1.18, "ωB97M-V": 1.37, "spread": "0.28 eV (26%)"}, "vibrations": "calculated and estimated", "log10_prefactor_per_second_at_250_C": 10.9, "notes_on_the_results": {"doubts": ["A constrained structure stands in for its transition state, so its rate is rough."]}}, "log10_rate_of_the_fastest_reaction_per_site_per_second": {"r²SCAN+rVV10": [-7.1, -5.4], "rev-vdW-DF2": [-7.6, -6.0, -4.3], "optB88-vdW": [-6.8, -4.7, -3.3], "HSE06-D3(BJ)": [-6.2, -4.3, -2.9], "ωB97M-V": [-8.7, -5.7]}, "other_reactions": [{"equation": "Mo(C₆H₆)(C₆H₆·H)* + H₂ → MoH(C₆H₆)* + C₆H₆·H₂", "doubts": ["Where a top has no imaginary vibration, its softest one is taken as the reaction's.", "Some of these results are doubtful; see the notes after them."], "r²SCAN+rVV10": {"reaction_energy_with_the_by_product_in_the_gas_eV": 1.64, "the_same_with_the_product_settled_to_a_lower_form_which_the_rates_do_not_use_eV": 1.32}, "notes_on_the_results": {"doubts": ["At 250 °C its product mostly falls back.", "Its top has no imaginary vibration among the atoms that were moved, so it's very flat, or needs more of the face to move.", "One of its bonds parts where no saddle was located, so its saddle is that of another stage."]}}, {"equation": "Mo(C₆H₆)(C₆H₆·H)* + H₂ → MoH(C₆H₆)(C₆H₆·H)* + H*, with that H on an atom that held the fragment, and then MoC₁₂H₁₄ leaves to the gas", "doubts": ["Some of these results are doubtful; see the notes after them."], "r²SCAN+rVV10": {"top_eV": 1.15, "reaction_energy_with_the_by_product_in_the_gas_eV": 1.37}, "notes_on_the_results": {"doubts": ["Its by-product was taken away and the rest relaxed. A short scan of any bond that held it met nothing harder than the reaction itself, but no saddle was searched for, so the rate is an upper limit."]}}]}}, "comparison": {"about": "These are calculated steps on ideal slabs, and no forecast of whether or where a film grows, even where the methods agree. A rule that we built on such steps called 22 of 50 published cases of selective deposition rightly (44%), where always saying “no selectivity” gets 25. What follows comes from the same states as the rates above. The precursor's uptake is how often an empty site gains it for at least a second. Where the bound molecule stays that long, every collision is assumed to count, less any that a calculated saddle before that state turns back. Otherwise it's the collisions times the chance of its likeliest reaction that leaves its central atom there. It has a range where a product can fall back or carry that atom off, or where the whole molecule, if it ignored its neighbours, would fill most sites but leaves within a second, as the further step that uses that state up takes a second or no time. Where r²SCAN+rVV10 has a by-product leave within that second, its calculated exit is the further step, and gives no range.", "log10_of_the_precursor's_uptake_on_Mo(110)_over_that_on_Ta₂O₅": {"r²SCAN+rVV10": ["0.0 to 5.8", "5.6 to 7.6", "5.5 to 9.3"], "rev-vdW-DF2": [8.1, "7.4 to 9.5", "7.0 to 10.9"], "optB88-vdW": ["0.0 to 4.1", "4.1 to 6.4", "4.2 to 8.2"], "spread": [8.1, 3.3, 2.8]}, "at_250_C": "By r²SCAN+rVV10, on Mo(110) the precursor binds by 4.5 eV and stays, and is assumed to be taken up at every collision, which is an upper limit, as any barrier on its way in is left out. On Mo(110) its bound state already has a bond far longer than in the gas, and so is partly reacted. On Ta₂O₅ the precursor is taken up by reacting (O–H* + Mo(C₆H₆)₂ → O–Mo(C₆H₆)(C₆H₆·H)*), at about 10^-3 s⁻¹, or at about 10^-1 s⁻¹ if that product, which can fall back, is used up at once. On Ta₂O₅ that reaction may have an easier way than the one that is given, so the rate may be too low. Its calculated uptake is at least tenfold faster on Mo(110) by all 3 methods."}, "run_times": {"about": "Measured hours of all the calculations that this pair draws on, most of which other records share. A card is a GPU.", "programs": ["dft", "dft", "PET-MAD-S 1.6.0", "dft-python", "simple-dftd3 1.7"], "r²SCAN+rVV10": {"core_hours": 1286.37}, "rev-vdW-DF2": {"core_hours": 45.82}, "optB88-vdW": {"core_hours": 38.86}, "HSE06-D3(BJ)": {"core_hours": 143.06, "card_hours": 0.01}, "ωB97M-V": {"core_hours": 284.99}, "searches, and other runs": {"core_hours": 240.12, "card_hours": 0.23}}}